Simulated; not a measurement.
{"material": "Pm-3m RuAl(111) on Cmcm FeAl₆(001)", "family": "joints between two conductors", "design": {"substrate": "FeAl6", "film": "RuAl", "fit": 1}, "method": "One abrupt interface between two stoichiometric slabs in vacuum, at 0 K, with the film strained to the substrate. Indices are on the axes of each space group's standard setting. Each crystal was relaxed beforehand in r²SCAN+rVV10 in VASP. The learned potential PET-MAD ranked its faces and endings, and with D3 chose the arrangement, and but for magnetic metals and some other magnets set the film's thinning and inner displacements and each slab's far face, which DFT holds as they are. r²SCAN+rVV10 in our DFT code (PAW, 480 eV, dipole correction) relaxed up to 6 Å on each side of the interface, and the same atoms of each slab alone, for up to three pairs of endings. The values are those of the pair with the highest work of separation less the cost of its two cuts, which is the potential's less what the bare slabs gain in DFT.", "check_against_measurements": {"summary": "The works were compared with published values for 30 pairs. The 6 pairs of solid elements, whose values rest on estimated surface energies, were 0.27 J/m² off (root mean square), but the 24 of a metal on a carbide, nitride or boride, mostly measured as liquid drops and then raised by 28% (the median by which the solid metals' calculated surface energies exceed their liquids' measured surface tensions), were 1.3 J/m² too high on average, and their differences hardly beat predicting none (1.15 against 1.26 J/m²). The work functions of 41 faces, nearly all of elements, were 0.31 eV off, and 0.11 eV too low on average. Works between other compounds, and the distance, are unchecked. About a fifth of the library was added after this comparison: most of its magnets, ordered alloys and semimetals, every crystal of over 24 atoms, and those with Pr, Nd or a noble gas.", "properties": {"work of separation": {"bar": "missed, with an error in a change of 1.18 J/m², against a bar of 0.45 and 1.44 for predicting no change", "least_change_taken_as_resolved": "1.45 J/m²"}, "contact potential": {"bar": "missed, with an error in a change of 0.41 eV, against a bar of 0.30 and 0.82 for predicting no change", "least_change_taken_as_resolved": "0.45 eV"}}}, "warnings": ["Nothing tests how far the two crystals would react in time, or whether this interface could be grown. Other faces, endings or oxygen contents can give very different values."], "caution": "Some of these results are doubtful; see the notes after them.", "substrate": {"formula": "FeAl6", "space_group": "Cmcm", "lattice_lengths_A": [7.368, 6.39, 8.665], "face": "(001)", "cells_in_the_ending": 1, "outer_planes_before_relaxing": "Al, Al₂ at 0.9 Å, Al at 1.7 Å", "on_the_relaxed_bare_face": "each element's outermost atom lies at a depth of 0.0 Å for Al and 3.9 Å for Fe", "bare_work_function_eV": 4.2}, "film": {"formula": "RuAl", "space_group": "Pm-3m", "lattice_lengths_A": [2.979, 2.979, 2.979], "face": "(111)", "cells_in_the_ending": 1, "outer_planes_before_relaxing": "Ru, Al at 0.9 Å, Ru at 1.7 Å, Al at 2.6 Å", "on_the_relaxed_bare_face": "each element's outermost atom lies at a depth of 0.0 Å for Ru and 0.6 Å for Al", "note": "The lattice lengths are the unstrained crystal's, and the bare levels the strained film's.", "bare_work_function_eV": 4.72}, "fit": "6 cells of RuAl(111) on 4 of FeAl₆(001), with [1-21] along [100], in 94.2 Å² and 168 atoms; the film is strained by +1.1% and +1.0% in the plane and −0.4% along its normal", "values": {"work_of_separation_J_per_m2": 5.55, "shortest_distance_across_A": 2.34, "contact_potential_eV": 0.52}, "standard_errors": {"work_of_separation_J_per_m2": 0.15, "contact_potential_eV": 0.23, "shortest_distance_across_A": 0.02}, "definitions": {"work_of_separation_J_per_m2": "The energy to part the interface into two relaxed slabs, with the film still strained.", "shortest_distance_across_A": "The shortest distance between an atom of the substrate and one of the film.", "contact_potential_eV": "The film's work function less the substrate's, on the bare faces that join.", "standard_errors": "Rough allowances for tied endings, a field in a slab, charge in r²SCAN's bands or a semimetal's gap on the k-mesh. They aren't statistical, and leave out the method's own error."}, "search": ["the learned potential PET-MAD, with D3's dispersion, relaxed 48 placings of 6 pairs of endings, and has a work of separation of 5.86 J/m² for this one", "FeAl₆ ends, before relaxing and in one cell of its face, in Al, Al₂ at 0.9 Å, Al at 1.7 Å", "RuAl ends, before relaxing and in one cell of its face, in Ru, Al at 0.9 Å, Ru at 1.7 Å, Al at 2.6 Å"], "other_endings": ["in the same DFT with FeAl₆ ending in Al₂, Al at 0.9 Å, FeAl₂ at 2.2 Å, which ranks 0.20 J/m² behind: contact potential +0.06 eV and work of separation 5.25 J/m², with a bare work function of 4.66 eV for FeAl₆ and Ru–Al nearest across (its joined cell's furthest atom, of Al, moved 2.41 Å; less sure, for a rearranged joined cell)", "in the same DFT with FeAl₆ ending in Al, FeAl₂ at 1.3 Å, Al at 2.6 Å, which ranks 0.54 J/m² behind: contact potential +0.44 eV and work of separation 4.92 J/m², with a bare work function of 4.28 eV for FeAl₆ and Ru–Fe nearest across (its joined cell's furthest atom, of Al, moved 1.89 Å; less sure, for a rearranged joined cell and a rearranged bare slab)", "another pair of endings ties with the first, in this ranking or in the potential's alone, so its values could have come first"], "bonding": "shortest distance across 2.34 Å (Ru–Al, the film's atom first); contacts within 1.17 times their covalent radii and 0.7 Å of both atoms' shortest: Ru–Al 44.6 per nm² at 2.34–3.11 Å, Al–Al 5.3 per nm² at 2.58–2.82 Å", "structure": {"cell_A": [[5.566, 4.828, 0.0], [-8.373, 9.655, 0.0], [0.0, 0.0, 38.4]], "symbols": "Fe Al Al Al Al Al Al Fe Al Al Al Al Al Al Fe Al Al Al Al Al Al Fe Al Al Al Al Al Al Fe Al Al Al Al Al Al Fe Al Al Al Al Al Al Fe Al Al Al Al Al Al Fe Al Al Al Al Al Al Fe Al Al Al Al Al Al Fe Al Al Al Al Al Al Fe Al Al Al Al Al Al Fe Al Al Al Al Al Al Al Ru Al Ru Al Ru Al Ru Al Ru Al Ru Al Ru Al Ru Al Ru Al Ru Al Ru Al Ru Al Ru Al Ru Al Ru Al Ru Al Ru Al Ru Al Ru Al Ru Al Ru Al Ru Al Ru Al Ru Al Ru Al Ru Al Ru Al Ru Al Ru Al Ru Al Ru Al Ru Al Ru Al Ru Al Ru Al Ru Al Ru Al Ru Al Ru Al Ru Al Ru Al Ru", "substrate_atoms": 84, "positions_from_the_learned_potential_A": [[0.55, 4.98, 7.5], [-1.25, 9.28, 7.24], [-3.44, 7.37, 7.24], [-0.86, 6.62, 8.35], [0.37, 8.86, 9.49], [-3.26, 5.71, 9.49], [-2.03, 7.96, 10.26], [-3.34, 9.47, 11.66], [-1.55, 5.37, 11.62], [0.47, 7.12, 11.62], [-2.02, 7.95, 12.93], [-3.23, 5.65, 13.74], [0.37, 8.82, 13.76], [-0.86, 6.58, 14.88], [0.61, 5.01, 15.85], [-1.22, 9.21, 15.93], [-3.41, 7.33, 15.68], [-0.47, 5.94, 17.71], [-2.66, 8.22, 17.89], [1.25, 9.31, 17.89], [-2.46, 6.11, 19.53], [-4.32, 4.98, 7.5], [-6.12, 9.28, 7.24], [-2.75, 12.2, 7.24], [-5.74, 6.62, 8.35], [-4.51, 8.86, 9.49], [-2.57, 10.54, 9.49], [-1.34, 12.79, 10.26], [-2.65, 14.3, 11.66], [-0.86, 10.19, 11.62], [-4.4, 7.12, 11.62], [-6.9, 7.95, 12.93], [-2.59, 10.55, 13.85], [-4.51, 8.87, 13.77], [-0.27, 11.48, 14.79], [1.12, 9.93, 15.75], [-6.19, 9.15, 15.9], [-2.75, 12.28, 16.11], [-5.8, 6.84, 17.48], [-5.13, 9.07, 19.32], [-3.04, 10.74, 18.41], [-0.84, 9.84, 19.53], [-3.63, 9.81, 7.5], [2.94, 4.45, 7.24], [0.75, 2.54, 7.24], [-5.05, 11.45, 8.35], [4.56, 4.03, 9.49], [0.93, 0.89, 9.49], [2.16, 3.14, 10.26], [0.85, 4.64, 11.66], [-5.74, 10.19, 11.62], [-3.71, 11.95, 11.62], [2.17, 3.12, 12.93], [0.93, 0.9, 13.79], [-3.75, 13.63, 13.78], [-5.02, 11.38, 14.75], [-3.68, 9.85, 16.08], [2.94, 4.22, 15.79], [0.73, 2.58, 16.03], [-5.33, 11.35, 17.36], [-3.91, 13.18, 19.35], [-7.56, 9.79, 18.23], [0.33, 2.61, 19.52], [-0.14, 0.16, 7.5], [-1.94, 4.45, 7.24], [1.44, 7.37, 7.24], [-1.55, 1.79, 8.35], [-0.32, 4.03, 9.49], [1.62, 5.71, 9.49], [2.85, 7.96, 10.26], [1.54, 9.47, 11.66], [3.32, 5.37, 11.62], [-0.22, 2.29, 11.62], [-2.71, 3.12, 12.93], [1.61, 5.72, 13.77], [-0.32, 4.01, 13.81], [3.98, 6.6, 14.79], [-0.16, 0.24, 15.88], [-2.02, 4.32, 16.05], [1.52, 7.37, 15.97], [4.0, 6.1, 17.48], [-1.93, 3.65, 18.71], [1.8, 4.38, 18.24], [1.63, 6.8, 19.47], [-0.55, 7.55, 31.16], [4.09, 5.94, 30.46], [1.77, 6.75, 29.57], [-0.56, 7.55, 28.7], [4.09, 5.94, 27.88], [1.77, 6.74, 27.01], [-0.56, 7.55, 26.17], [4.09, 5.93, 25.32], [1.77, 6.73, 24.47], [-0.55, 7.56, 23.64], [4.08, 5.91, 22.74], [1.76, 6.71, 21.91], [-0.54, 7.55, 21.12], [-0.12, 5.07, 20.02], [-3.35, 10.77, 31.16], [1.3, 9.16, 30.46], [-1.02, 9.97, 29.57], [-3.35, 10.77, 28.7], [1.3, 9.16, 27.88], [-1.03, 9.96, 27.01], [-3.35, 10.77, 26.17], [1.3, 9.16, 25.34], [-1.03, 9.97, 24.47], [-3.36, 10.79, 23.61], [1.31, 9.16, 22.82], [-0.99, 10.0, 21.92], [-3.35, 10.81, 21.12], [-2.86, 8.48, 20.21], [-4.73, 6.75, 31.16], [-0.09, 5.14, 30.46], [-2.41, 5.94, 29.57], [-4.74, 6.74, 28.7], [-0.09, 5.14, 27.88], [-2.41, 5.94, 27.01], [-4.74, 6.74, 26.17], [-0.08, 5.13, 25.32], [-2.41, 5.95, 24.48], [-4.74, 6.77, 23.62], [-0.09, 5.13, 22.76], [-2.39, 5.97, 21.95], [-4.74, 6.77, 21.07], [1.44, 9.15, 20.22], [2.24, 4.33, 31.16], [-1.49, 12.38, 30.46], [-3.81, 13.18, 29.57], [2.23, 4.33, 28.7], [-1.49, 12.38, 27.88], [-3.82, 13.18, 27.01], [2.23, 4.33, 26.17], [-1.5, 12.38, 25.31], [-3.82, 13.18, 24.43], [2.24, 4.3, 23.6], [-1.5, 12.39, 22.7], [-3.84, 13.17, 21.8], [2.2, 4.3, 21.09], [-5.72, 11.52, 19.79], [-7.52, 9.97, 31.16], [-2.88, 8.36, 30.46], [-5.2, 9.16, 29.57], [-7.53, 9.96, 28.7], [-2.88, 8.35, 27.88], [-5.2, 9.16, 27.01], [-7.53, 9.96, 26.17], [-2.89, 8.37, 25.33], [-5.21, 9.17, 24.43], [-7.54, 9.94, 23.59], [-2.88, 8.38, 22.8], [-5.24, 9.17, 21.81], [-7.55, 9.93, 21.06], [-1.5, 12.34, 19.73], [-1.94, 3.53, 31.16], [-5.67, 11.57, 30.46], [0.38, 2.72, 29.57], [-1.95, 3.53, 28.7], [-5.67, 11.57, 27.88], [0.38, 2.72, 27.01], [-1.95, 3.53, 26.17], [-5.67, 11.56, 25.31], [0.39, 2.7, 24.47], [-1.93, 3.51, 23.67], [-5.67, 11.55, 22.71], [0.38, 2.68, 21.9], [-1.92, 3.5, 21.27], [3.99, 5.94, 19.92]], "relaxed_positions_A": [[0.55, 4.98, 7.5], [-1.25, 9.28, 7.24], [-3.44, 7.37, 7.24], [-0.86, 6.62, 8.35], [0.37, 8.86, 9.49], [-3.26, 5.71, 9.49], [-2.03, 7.96, 10.26], [-3.34, 9.47, 11.66], [-1.55, 5.37, 11.62], [0.47, 7.12, 11.62], [-2.02, 7.95, 12.93], [-3.22, 5.63, 13.76], [0.37, 8.81, 13.78], [-0.88, 6.57, 14.89], [0.61, 5.01, 15.89], [-1.25, 9.21, 15.92], [-3.41, 7.35, 15.68], [-0.46, 5.91, 17.76], [-2.71, 8.2, 17.91], [1.28, 9.28, 17.93], [-2.44, 6.12, 19.59], [-4.32, 4.98, 7.5], [-6.12, 9.28, 7.24], [-2.75, 12.2, 7.24], [-5.74, 6.62, 8.35], [-4.51, 8.86, 9.49], [-2.57, 10.54, 9.49], [-1.34, 12.79, 10.26], [-2.65, 14.3, 11.66], [-0.86, 10.19, 11.62], [-4.4, 7.12, 11.62], [-6.9, 7.95, 12.93], [-2.59, 10.56, 13.85], [-4.52, 8.87, 13.77], [-0.27, 11.47, 14.79], [1.1, 9.93, 15.8], [-6.19, 9.14, 15.9], [-2.76, 12.28, 16.14], [-5.71, 6.82, 17.52], [-5.12, 9.06, 19.38], [-3.05, 10.71, 18.47], [-0.81, 9.85, 19.57], [-3.63, 9.81, 7.5], [2.94, 4.45, 7.24], [0.75, 2.54, 7.24], [-5.05, 11.45, 8.35], [4.56, 4.03, 9.49], [0.93, 0.89, 9.49], [2.16, 3.14, 10.26], [0.85, 4.64, 11.66], [-5.74, 10.19, 11.62], [-3.71, 11.95, 11.62], [2.17, 3.12, 12.93], [0.93, 0.89, 13.79], [-3.77, 13.65, 13.78], [-5.03, 11.38, 14.75], [-3.69, 9.88, 16.07], [2.95, 4.24, 15.84], [0.75, 2.58, 16.0], [-5.34, 11.31, 17.38], [-3.9, 13.18, 19.42], [-7.57, 9.79, 18.27], [0.36, 2.61, 19.57], [-0.14, 0.16, 7.5], [-1.94, 4.45, 7.24], [1.44, 7.37, 7.24], [-1.55, 1.79, 8.35], [-0.32, 4.03, 9.49], [1.62, 5.71, 9.49], [2.85, 7.96, 10.26], [1.54, 9.47, 11.66], [3.32, 5.37, 11.62], [-0.22, 2.29, 11.62], [-2.71, 3.12, 12.93], [1.61, 5.71, 13.78], [-0.33, 4.03, 13.82], [3.97, 6.61, 14.81], [-0.16, 0.24, 15.9], [-2.01, 4.29, 16.12], [1.5, 7.39, 15.95], [4.01, 6.1, 17.51], [-1.91, 3.65, 18.76], [1.84, 4.39, 18.33], [1.62, 6.81, 19.54], [-0.55, 7.54, 31.22], [4.09, 5.93, 30.53], [1.77, 6.74, 29.63], [-0.56, 7.54, 28.77], [4.09, 5.93, 27.94], [1.77, 6.73, 27.08], [-0.56, 7.54, 26.23], [4.09, 5.92, 25.37], [1.77, 6.72, 24.53], [-0.54, 7.55, 23.7], [4.08, 5.9, 22.79], [1.77, 6.71, 21.96], [-0.53, 7.55, 21.17], [-0.09, 5.05, 20.08], [-3.34, 10.76, 31.22], [1.3, 9.15, 30.53], [-1.02, 9.95, 29.63], [-3.35, 10.76, 28.77], [1.3, 9.15, 27.94], [-1.02, 9.95, 27.08], [-3.35, 10.76, 26.23], [1.31, 9.15, 25.39], [-1.02, 9.96, 24.53], [-3.35, 10.78, 23.67], [1.32, 9.16, 22.86], [-0.99, 9.99, 21.96], [-3.35, 10.8, 21.19], [-2.85, 8.49, 20.23], [-4.73, 6.74, 31.22], [-0.09, 5.13, 30.53], [-2.41, 5.93, 29.63], [-4.74, 6.73, 28.77], [-0.09, 5.12, 27.94], [-2.41, 5.93, 27.08], [-4.74, 6.73, 26.23], [-0.08, 5.12, 25.37], [-2.41, 5.95, 24.54], [-4.74, 6.76, 23.67], [-0.08, 5.12, 22.81], [-2.38, 5.97, 21.99], [-4.72, 6.76, 21.12], [1.45, 9.15, 20.26], [2.24, 4.32, 31.22], [-1.49, 12.37, 30.53], [-3.81, 13.17, 29.63], [2.23, 4.32, 28.77], [-1.49, 12.37, 27.94], [-3.82, 13.17, 27.08], [2.23, 4.32, 26.23], [-1.49, 12.37, 25.36], [-3.82, 13.17, 24.5], [2.24, 4.29, 23.66], [-1.49, 12.38, 22.75], [-3.84, 13.17, 21.84], [2.21, 4.3, 21.15], [-5.7, 11.52, 19.8], [-7.52, 9.95, 31.22], [-2.88, 8.34, 30.53], [-5.2, 9.15, 29.63], [-7.53, 9.95, 28.77], [-2.88, 8.34, 27.94], [-5.2, 9.15, 27.08], [-7.53, 9.95, 26.23], [-2.88, 8.36, 25.38], [-5.21, 9.16, 24.49], [-7.54, 9.93, 23.65], [-2.88, 8.38, 22.84], [-5.24, 9.16, 21.84], [-7.54, 9.92, 21.12], [-1.5, 12.34, 19.74], [-1.94, 3.52, 31.22], [-5.67, 11.56, 30.53], [0.38, 2.71, 29.63], [-1.94, 3.51, 28.77], [-5.67, 11.56, 27.94], [0.38, 2.71, 27.08], [-1.94, 3.52, 26.23], [-5.66, 11.56, 25.36], [0.39, 2.69, 24.53], [-1.93, 3.51, 23.74], [-5.67, 11.54, 22.78], [0.39, 2.66, 21.95], [-1.91, 3.5, 21.33], [4.0, 5.94, 19.94]], "largest_force_eV_per_A": 0.03}, "notes_on_the_results": {"warnings": ["The joined cell has rearranged, moving an atom of Al in FeAl₆ by 3.2 Å, and another search could end elsewhere.", "Alone, the slab of FeAl₆ has rearranged, moving an atom of Al by 2.6 Å. Its bare levels are that slab's, and the work is measured against it."]}, "run_times": ["structure search with the learned potential PET-MAD and D3 (168 atoms): 405 s on 16 vCPUs (AMD EPYC).", "r²SCAN+rVV10 relaxation of a slab in our DFT code, 7 runs (84 to 168 atoms): 116 to 309 s each on 16 vCPUs (AMD EPYC, Intel Xeon).", "r²SCAN+rVV10 single point of a slab in our DFT code, 7 runs (84 to 168 atoms): 41 to 518 s each on 16 vCPUs (AMD EPYC, Intel Xeon)."]}